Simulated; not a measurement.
{"formula": "Sr2Bi2O5", "space_group": "P2_1/c", "property": "band gap", "method": {"name": "HSE06, without phonons or spin–orbit coupling, but for the values that name the coupling", "program": "dft", "known_error": "In our tests on 56 compounds of Tl, Pb or Bi, HSE06 without spin–orbit coupling missed the measured gap by 0.5 eV on average, and was usually too wide."}, "notes": ["The change that spin–orbit coupling makes to the gap is from HSE06 made self-consistent with it.", "In our tests on 16 gaps under 4 eV, HSE06 with the coupling was 0.2 eV narrower than measured on average, and it can be 1 eV narrower in an ionic crystal.", "Coordinates of k are in the reciprocal axes of the conventional cell."], "caution": "The crystal's structure or ground state is in some doubt; see the notes after the results.", "values": {"band_gap_eV": 3.1, "gap_type": "indirect", "valence_top_at": "Γ", "conduction_bottom_at": "zone-boundary point k = (0.5, 0, 0)", "least_direct_gap_eV": 3.17, "least_direct_gap_at": "zone-boundary point k = (0.5, 0, 0)", "band_gap_with_spin_orbit_eV": 2.94, "least_direct_gap_with_spin_orbit_eV": 2.99}, "structure": {"cell": {"a": 7.175, "b": 7.034, "c": 6.306, "beta": 103.94}, "sites": [["Sr", "4e", 0.3773, 0.0754, 0.2117], ["Bi", "4e", 0.1217, 0.6197, 0.2318], ["O", "2a", 0, 0, 0], ["O", "4e", 0.3064, 0.7007, 0.9542], ["O", "4e", 0.3214, 0.097, 0.7995]], "relaxed_in": "r²SCAN", "starting_structure": "a guess, made by putting other elements into another crystal's structure, and relaxing or resizing it with learned potentials"}, "ground_state": {"method": "r²SCAN", "program": "dft", "energy_above_hull_meV_per_atom": 16, "band_gap_eV": 2.52, "band_gap_with_spin_orbit_eV": 2.36, "magnetic_order": "none"}, "notes_on_the_results": {"notes": ["The remaining notes are on the crystal's structure and ground state.", "The crystal lies 16 meV per atom above another structure of this formula, one from the Materials Project in space group Pnma."]}, "run_times": {"this_property": ["HSE06 single point with band energies, 2 runs (18 atoms): 18 s (12 k-points, bands at 1 k-point) and 32 s (36 k-points, bands at 4 k-points) on 16 vCPUs (AMD EPYC).", "HSE06+SOC single point with band energies (18 atoms, 12 k-points, bands at 1 k-point): 2.8 min on 16 vCPUs (Intel Xeon).", "Together these used 58 vCPU-minutes."]}}